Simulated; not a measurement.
{"material": "amorphous Hf₅₁Al₃₄Ti₁₅ oxide", "nominal_atomic_percent": {"Al": 12.01, "Hf": 18.02, "O": 64.66, "Ti": 5.3}, "how_its_cells_were_made": "The learned potential PET-MAD-S 1.6 cooled 6 melts of about 100 atoms (starting temperature 4200 to 4400 K) at 93 to 96 K/ps, with its pressure corrected to DFT's, to 45% of their starting temperature, and then to 300 K in a few ps. VASP, in r²SCAN+rVV10 without spin, then relaxed each glass's atoms and volume at 0 K. Springs kept the hot anions from pairing. So fast a quench leaves more disorder than a real glass has, and the composition may really crystallise or unmix.", "cell": "Number 5 of 6. One cell's values scatter about the glass's.", "atoms_in_the_cell": {"Al": 12, "Hf": 18, "O": 64, "Ti": 5}, "structure": {"method": "A learned potential's quench, last relaxed in r²SCAN+rVV10 by our DFT code.", "cubic_cell_side_angstrom": 10.485, "positions_angstrom": {"Al": [[1.71, 2.81, 6.25], [5.87, 7.47, 9.13], [9.66, 2.53, 4.68], [7.82, 0.37, 5.1], [5.79, 2.83, 8.6], [0.07, 5.49, 3.75], [4.69, 7.53, 6.15], [10.31, 8.73, 8.3], [3.26, 4.63, 8.52], [3.34, 7.74, 9.37], [0.48, 3.99, 8.66], [7.06, 1.77, 0.2]], "Hf": [[8.09, 7.6, 5.37], [2.21, 9.88, 6.14], [4.4, 3.17, 0.98], [10.31, 1.02, 10.37], [3.32, 0.8, 8.75], [8.47, 6.32, 8.42], [10.32, 10.24, 3.42], [9.7, 3.94, 1.3], [2.09, 9.58, 0.87], [4.72, 0.16, 3.04], [2.3, 5.41, 0.67], [3.87, 4.66, 4.09], [2.19, 7.77, 3.74], [1.76, 2.3, 2.89], [6.9, 2.88, 3.6], [7.6, 9.74, 1.72], [8.8, 2.78, 7.28], [10.17, 7.43, 0.82]], "O": [[4.51, 5.79, 5.75], [8.1, 3.42, 5.17], [2.71, 4.07, 2.24], [3.63, 1.59, 2.11], [1.42, 9.02, 7.71], [6.13, 8.09, 5.35], [7.25, 8.41, 8.69], [6.17, 0.92, 4.47], [7.26, 1.64, 8.76], [0.36, 5.79, 1.95], [10.03, 7.27, 9.28], [8.73, 2.35, 0.39], [4.85, 1.86, 7.32], [4.84, 4.31, 7.98], [0.64, 8.44, 2.42], [1.45, 0.36, 2.31], [9.37, 10.25, 8.66], [4.47, 5.46, 0.84], [6.85, 10.37, 6.69], [6.51, 6.48, 2.02], [7.29, 6.1, 6.65], [4.76, 1.75, 9.83], [0.96, 9.16, 4.77], [9.17, 6.4, 4.27], [4.05, 9.96, 7.24], [8.99, 1.14, 6.17], [8.46, 9.39, 4.24], [3.81, 6.54, 3.13], [1.84, 0.93, 10.1], [5.23, 3.82, 2.75], [2.13, 1.28, 7.04], [9.21, 7.92, 7.02], [8.41, 8.08, 1.24], [9.52, 4.73, 7.98], [2.61, 3.2, 4.76], [7.81, 4.08, 2.18], [8.57, 1.43, 3.7], [1.94, 3.94, 7.62], [3.74, 0.32, 4.8], [0.63, 1.4, 4.39], [2.19, 7.48, 0.56], [3.07, 3.75, 10.06], [0.33, 9.32, 10.43], [4.58, 7.52, 7.95], [7.05, 3.7, 7.62], [6.35, 1.4, 1.9], [7.13, 10.41, 10.41], [10.26, 2.36, 8.74], [9.4, 0.13, 1.63], [6.7, 5.98, 9.46], [2.69, 6.13, 9.11], [10.35, 3.73, 3.4], [3.23, 8.21, 5.42], [0.63, 4.65, 10.25], [3.31, 9.5, 9.69], [8.7, 5.52, 0.26], [5.53, 3.65, 5.08], [6.27, 3.47, 10.47], [5.87, 9.06, 2.47], [4.86, 7.82, 0.01], [0.59, 2.47, 1.25], [0.02, 3.23, 6.1], [1.64, 5.96, 4.35], [3.41, 9.06, 2.45]], "Ti": [[6.93, 5.2, 0.78], [5.12, 0.53, 6.19], [6.0, 4.73, 6.47], [7.58, 10.22, 8.5], [4.93, 7.25, 1.8]]}}, "density": {"method": "The volume that VASP's r²SCAN+rVV10 gave after the learned potential's quench.", "known_error": "It was 4% from the measured density (root mean square) in 45 oxide glasses and dense films.", "g_per_cm3": 6.91}, "thermal_conductivity": {"method": "Calculated by the harmonic theory of Allen and Feldman, in r²SCAN+rVV10 without spin, by our plane-wave PAW DFT code. That relaxed the cell's atoms again at its volume, to 0.003 eV/Å, and found its force constants by perturbation theory, at 500 eV and Γ. They were interpolated to 4×4×4 wavevectors, with the long-ranged forces of the Born charges. A mode's diffusivity sums its couplings to the others by the heat flux, and we gave that sum's delta function a Gaussian's standard deviation of 1.3 meV, which is four spacings of the lower half of the modes. The modes have Bose–Einstein statistics, and the structure is frozen at every temperature. Anharmonicity, the long free paths of sound waves, any electrons' heat and a film's interfaces are left out.", "known_error": "It usually reads low, and it failed its check on films. For about 55 bulk oxide glasses at room temperature, it gave a median 0.8 of the measured value, and 0.65 to 1.1 for eight in ten. About a quarter of those were measured as diffusivities, which we multiplied by our own heat capacities. For 19 oxide and nitride films the median was 0.8 too, but that range was 0.5 to 1.6, and it predicted the changes between one laboratory's films no better than assuming none. In–Zn and In–Ga–Zn oxides read 0.45 to 0.75, and no oxide of Hf or Zr could be checked. Other temperatures are nearly unchecked, and the cold values can be much lower still, as Si₃N₄'s was at 100 K.", "at_300_k_w_per_m_k": 0.915, "along_x_y_and_z_at_300_k_w_per_m_k": [0.959, 0.918, 0.869], "by_temperature_w_per_m_k": {"100 K": 0.402, "150 K": 0.582, "200 K": 0.726, "250 K": 0.835, "300 K": 0.915, "400 K": 1.02, "500 K": 1.08, "600 K": 1.11}}, "dielectric_response": {"method": "Perturbation theory in r²SCAN+rVV10 by our DFT code, on a shifted 2×2×2 mesh, with the ions' part from the harmonic modes at Γ. One soft mode can dominate that part in a cell.", "known_error": "These weren't themselves checked against measurements. In 356 oxide cells both constants were a median 2% above those of a method in VASP, whose static constant erred by about 25% against measured oxides. That one was 1.6 to 1.8 times too high for five of nine films with much La or Zr, and only 0.4 to 0.6 of the four highest measured constants, those of Nb₂O₅, SrTa₂O₆, LaLuO₃ and a bismuth borate.", "electronic_dielectric_constant": 4.05, "static_dielectric_constant": 20.7, "mean_born_charges_e": {"Al": 3.03, "Hf": 4.88, "O": -2.3, "Ti": 4.58}}, "run_times": ["r²SCAN+rVV10 relaxation, perturbation theory with a field and Allen–Feldman sums in our DFT code (99 atoms): 671 s on 16 vCPUs (AMD EPYC)."]}